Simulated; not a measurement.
{"formula": "Mn2PtTe6", "space_group": "P-31m", "property": "Bader charges", "method": {"name": "r²SCAN+rVV10, with Bader's analysis of the density", "program": "our DFT code", "known_error": "In our tests on over 100 crystals, our DFT code's and VASP's mean charges of an element differed by 0.01 e in the median, and by about 0.3 e at most, in perchlorates, where our DFT code's match a calculation with all the electrons."}, "notes": ["A Bader charge is not an oxidation state: in a salt it's usually smaller, and in an alloy it also counts how the atoms share the space.", "Our own script averages the atoms' charges, and gives any maximum of the density on a bond between two like atoms of a non-metal or metalloid to those atoms.", "Electrons between the atoms, as in an electride, count as an atom's unless the density has a maximum there.", "The values leave out spin–orbit coupling.", "The remaining notes are on the crystal's structure and ground state.", "r²SCAN+rVV10 can give a metal moments that are too large, or that the real one lacks, and can choose the wrong order."], "values": {"mean_charges_e": {"Mn": 0.85, "Pt": -0.38, "Te": -0.22}, "mean_basin_volumes_Å3": {"Mn": 12.6, "Pt": 20.5, "Te": 31.6}}, "structure": {"cell": {"a": 6.888, "c": 5.726}, "sites": [["Mn", "2c", "1/3", "2/3", 0], ["Pt", "1a", 0, 0, 0], ["Te", "6k", 0.3302, 0, 0.2535]], "relaxed_in": "r²SCAN+rVV10", "starting_structure": "a calculated one from the Alexandria database"}, "ground_state": {"method": "r²SCAN+rVV10", "program": "our DFT code", "energy_above_hull_meV_per_atom": 28, "magnetic_order": "ferromagnetic"}, "run_times": {"this_property": ["Our DFT code, r²SCAN+rVV10 single point with Bader charges (9 atoms, 441 k-points, spin-polarised): 34 s on 16 vCPUs (AMD EPYC)."]}}